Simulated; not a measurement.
{"formula": "Eu2Pb", "space_group": "Pnma", "property": "magnetic ground state among collinear orders", "method": {"name": "r²SCAN", "program": "dft", "known_error": "On compounds whose moments are Eu's in our tests, it told rightly whether a magnet has a net moment or is an antiferromagnet in 40 of 65, gave a net moment to 25 of the 51 antiferromagnets, and gave moments to all 6 that have no magnetic order. Its competing phases and elements may have used any of our builds. Put on one zero, their energies agreed within 0.13 meV per atom in nine of ten, but about one magnetic run in fifty ended in another state."}, "notes": ["The moments are spins alone, and a site's is that within a sphere whose radius is about 0.4 of its atom's shortest bond.", "A label such as Eu1 counts that element's sites, in the structure's order.", "The values with spin–orbit coupling rest on a further run, with no atom moved and the spins started along c. All the others leave it out.", "r²SCAN puts Eu's filled 4f levels too high, which narrows the gap of a compound of divalent Eu or closes it, and its volume can be 5% too small.", "r²SCAN can choose the wrong magnetic order in a metal."], "caution": "Some of these results are doubtful; see the notes after them.", "structure": {"cell": {"a": 7.462, "b": 5.519, "c": 9.945}, "sites": [["Eu", "4c", 0.0114, 0.25, 0.2151], ["Eu", "4c", 0.2033, 0.25, 0.5842], ["Pb", "4c", 0.2426, 0.25, 0.9112]], "relaxed_in": "r²SCAN", "starting_structure": "a calculated one from the Open Quantum Materials Database"}, "values": {"magnetic_order": "antiferromagnetic", "kind_of_order_is_decided_in_this_method": true, "net_moment_μB_per_formula_unit": 0.0, "site_moments_μB": {"Eu1": [7.06, -7.06], "Eu2": [6.95, -6.95], "Pb": [0.03, -0.03]}, "with_spin_orbit": {"sizes_of_spin_moments_μB": {"Eu": {"from": 6.91, "to": 7.03}}}, "without_it_on_the_same_k_points": {"sizes_of_spin_moments_μB": {"Eu": {"from": 6.95, "to": 7.06}}}, "list_of_orders": [{"order": "the ground state's order (spins opposed in 1/3 of the Eu1–Eu2 pairs at 3.73 Å, none at 3.80 Å and none of the Eu2–Eu2 pairs at 5.06 Å)", "energy_meV_per_magnetic_atom": -2.8}, {"order": "spins opposed in 1/3 of the Eu1–Eu2 pairs at 3.73 Å, half at 3.80 Å and all of the Eu2–Eu2 pairs at 5.06 Å", "energy_meV_per_magnetic_atom": -1.7}, {"order": "parallel spins", "energy_meV_per_magnetic_atom": 0}, {"order": "spins opposed in all of the Eu1–Eu2 pairs at 3.73 Å, none at 3.80 Å and all of the Eu2–Eu2 pairs at 5.06 Å", "energy_meV_per_magnetic_atom": 28}]}, "ground_state": {"method": "r²SCAN", "program": "dft", "energy_above_hull_meV_per_atom": 0}, "notes_on_the_results": {"notes": ["By their coarse meshes of k-points, the list's energies can be several meV off.", "Spins are parallel out to 3.72 Å, and opposed in 1/3 of the Eu1–Eu2 pairs at 3.76 Å and in none of the Eu1–Eu1 pairs at 3.79 Å. The spins form alternating (210) layers, 1.2 to 1.9 Å apart.", "This is the lowest state found from 52 collinear starts. The list's distances and energies, per Eu, are from rougher runs with fewer k-points, on the structure relaxed from parallel spins. With the two compared states relaxed and with the full k-points, this state lies 5.2 meV per Eu below parallel spins. The list leaves out further states, from +3.4 up.", "Spin–orbit coupling takes the ground state's density of states at the Fermi level from 0.12 to 0.52 per eV per atom. So large a change may come from a sharp peak, and is then unreliable."]}}